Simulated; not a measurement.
{"formula": "Ti2Nb2VB6", "space_group": "Cmmm", "property": "orbital make-up of the electronic states", "method": {"name": "r²SCAN, with Löwdin's projections of the states", "program": "our DFT code", "known_error": "In our tests on 61 crystals, our DFT code and VASP agreed within 0.05 eV on a centre and 1 point on a share nine times in ten, but another choice of orbitals often changes a share by 10 to 60% of itself, and typically moves a centre by 0.1 eV, or by 0.3 for an early metal's d and 0.7 for a metal's p."}, "notes": ["Our DFT code projects the states on free atoms' orbitals, made orthogonal by Löwdin's method, and our own script averages over energy, so counts and shares are approximate.", "A shell's centre is the mean energy of the middle 80% of its filled states, over all its element's atoms, and its marks are the means around their 10% and 90% points. Its count includes its share of the bonds, so a formally empty shell has one too.", "Energies are from the Fermi level, and states are counted down to −17 eV. A shell may have gaps between its marks, so its centre is a mean and needn't be a level. Weight in a distant band can pull a mark far out, and the centre too.", "Densities of states are of both spins, and are converged to about 5%, except beside narrow peaks and in dips. Those at the Fermi level are averaged over about 0.1 eV, so beside a steep edge they take in its tail.", "The rest of the states lies in shells that aren't named, such as most elements' outer s, or in no orbital, as between the atoms. Most metals' empty p shells aren't projected on, so their neighbours' counts and shares take in part of that weight."], "structure": {"cell": {"a": 3.07, "b": 22.39, "c": 3.236}, "sites": [["Ti", "4i", 0, 0.3051, 0], ["Nb", "4j", 0, 0.1136, 0.5], ["V", "2c", 0.5, 0, 0.5], ["B", "4i", 0, 0.0384, 0], ["B", "4i", 0, 0.4204, 0], ["B", "4j", 0, 0.2284, 0.5]], "relaxed_in": "r²SCAN", "starting_structure": "a calculated one from the Open Quantum Materials Database"}, "values": {"filled_shells": {"Ti 3d": {"electrons_per_atom": 2.8, "centre_eV": -1.88, "lower_mark_eV": -5.5, "upper_mark_eV": -0.5}, "Nb 4d": {"electrons_per_atom": 4.2, "centre_eV": -2.81, "lower_mark_eV": -7.0, "upper_mark_eV": -0.7}, "V 3d": {"electrons_per_atom": 3.8, "centre_eV": -2.65, "lower_mark_eV": -6.8, "upper_mark_eV": -0.4}, "B 2p": {"electrons_per_atom": 2.6, "centre_eV": -4.4, "lower_mark_eV": -8.9, "upper_mark_eV": -1.7}}, "states_at_the_fermi_level_per_eV_per_atom": 0.21, "mean_states_per_eV_per_atom_in_ranges_from_the_fermi_level": {"−1.5 to 0 eV": 0.47, "−0.3 to 0 eV": 0.27, "0 to 0.3 eV": 0.16, "0 to 1.5 eV": 0.37}, "shares_at_the_fermi_level_percent": {"Ti 3d": 37, "Nb 4d": 27, "V 3d": 22, "B 2p": 11, "the rest": 3}, "states_at_the_fermi_level_per_eV_per_atom_of_its_element": {"Ti 3d": 0.43, "Nb 4d": 0.31, "V 3d": 0.5, "B 2p": 0.04}}, "ground_state": {"method": "r²SCAN", "program": "our DFT code", "energy_above_hull_meV_per_atom": 104, "magnetic_order": "none"}, "notes_on_the_results": {"notes": ["Within 1.5 eV of the Fermi level the density of states, per eV and atom and averaged over about 0.1 eV, is highest (0.74) at −0.85 eV. Within 1.5 eV of the Fermi level it is lowest (0.15) at +0.15 eV."]}, "run_times": {"this_property": ["Our DFT code, r²SCAN single point with density of states (11 atoms, 1,584 k-points, 9,680-point k-mesh for the density of states): 84 s on 16 vCPUs (Intel Xeon)."]}}